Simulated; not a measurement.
{"film": "Mo3Si", "face": "Mo₃Si(110)", "precursor": "MoCl5", "co_reactants": ["SiH3N(CH3)2"], "about": "A calculated cycle of thermal atomic layer deposition (ALD), in growth on one face of the film itself, so it says nothing of nucleation on another material. Its values are calculated, and use a measurement only where they say so. The precursor and the process may never have been tried, and volatility wasn't calculated. * marks an adsorbed species, (g) a gas and (s) a solid. Formulas show which atoms are joined, and no multiple bonds.", "caveat": "In rev-vdW-DF2's tests of this slab with Cl, CO and an adatom, a finer k-mesh than the energies' moved an energy of adsorption by up to 0.008 eV (0.5%), a wider cell (where the site was the same) by 0.005 eV (0.3%), and more held layers by 0.05 eV (3.1%), where the percentages are of those energies' mean size.", "series": ["Thermal ALD on Mo₃Si(110) with SiH3N(CH3)2, in which the metal's precursor changes", "Thermal ALD on Mo₃Si(110) from MoCl5, in which the co-reactant changes", "Thermal ALD from MoCl5 and SiH3N(CH3)2, in which the film or its face changes"], "conditions": "MoCl5 at 10 Pa for 2 s, then SiH3N(CH3)2 at 100 Pa for 10 s, each followed by 5 s in vacuum.", "method": {"slab": "The slab was cut from the crystal at rev-vdW-DF2's lattice (a = 4.891 Å), and is 6.7 Å thick, with its lowest 44% of atoms held and Si outermost. In rev-vdW-DF2 it had the lowest surface energy of 15 endings of 5 low-index faces that aren't polar, each in its smallest cell, at chemical potentials midway between those of the film's equilibria with its two neighbouring solids.", "dft": "Plane-wave PAW DFT in our DFT code. Each adsorbed fragment and each step was calculated alone on a slab about 11 to 14 Å wide. Learned potentials proposed poses and paths, and rev-vdW-DF2 gave the structures and the adsorbates' harmonic vibrations. r²SCAN+rVV10, optB88-vdW and RPBE are single points on those. optB88-vdW is close kin to rev-vdW-DF2, so their agreement shows little. RPBE has no dispersion, and can leave a molecule unbound on those structures, which acts as a false barrier to its landing, so its kinetics means little for bulky precursors.", "network": "The steps were listed by rule: the loss of each ligand, the scissions of small fragments, chosen transfers of H and of ligands, and the ways to volatile products. A step outside that list may be faster. A metal complex or silane that any of our cycles doses is taken only in the pose in which it lands, even where a step makes it on the face. Some have a form that is lower by 0.2 to about 2 eV, so such a step can be far too slow. A larger ligand breaks down only by the one or two routes that a rough search with the learned potential PET-MAD found easiest, and takes H in one order. That choice matters: for one Ru precursor, adding other cycles' carbon fragments cut the growth 7 to 600 times, and the precursor's own deposition thousands of times.", "rates": "Harmonic transition-state theory, on the adsorbates' own modes less a saddle's lowest, with those under 50 cm⁻¹ raised to that, and ideal gases with their full entropy. There's no tunnelling, and equivalent paths count once. Diffusion and a molecule's landing in its adsorbed state are assumed to have no barrier. An atom joins or leaves a solid, with no barrier, as a bare adatom. On a flat face a lone one usually lies well above the solid, so the last ligand may leave more easily at a real step or island. A metal atom can also do so with one of the face's O, as at a kink, and in a further run with one halogen. Either can give etching, which may or may not be real. Where DFT's layers of a compound film's own elements, or of Al or Zn, gather into islands, atoms also pass straight between those and the solids, which can speed etching as well as growth, though a step's values are a lone adatom's. Other atoms first have to leave theirs.", "simulation": "Our own mean-field rate equations, with 15 sites a nm² and nothing fitted to measurements, ran from the clean face for up to 100 cycles. Residues can go on building up for thousands, so even a growth that isn't marked as still changing may later fall, or stop. By-products never return, one with a metal, Si or B but no C or H leaves no faster than its vapour pressure in that functional allows (where it isn't also a reactant, and the calculated solids and 100 Pa of O2 can make it up; RPBE's is often many powers of ten above the others', and can give false etching), and the face keeps its structure. In a cycle, residues stay on top and block the face, and a solid that their chemical potentials favour is only noted. The precursor was also run by itself, on the steps that all its cycles on this face share, and once more with its metal's carbides, nitrides, oxides and phosphides free to grow and one atomic layer of the film within reach. Any carbon of its own can also become graphite, with no barrier, in a third such run, and in no other. In those three its own O, and its N except on a nitride, are crowded as its other fragments are. No other solid has a surface of its own, so the model can miss the growth of an oxide that ends a real window. The cycles ended sooner only where they repeated exactly, or were very slow to integrate. Any others are marked as still changing if their deposit varied by over 5% plus 0.005 atoms a nm² in the last 30, unless they swing. A swing's mean can depend on the time steps. The metal and each calculated compound of the film's two elements can grow, with no barrier to nucleation or to mixing, though a bare metal atom reaches a compound only through its pure solid, and one atomic layer of the earlier film can react in each cycle, or in the whole of a reactant's run by itself. Many windows rest on that depth. Si or B that nothing takes up stays adsorbed, so its dose limits itself by assumption. Bare foreign adatoms that are under 1e-20 a site name no solid, unless the face also holds islands of them, or bare carbon chains.", "crowding": "A fragment's binding weakens as in DFT's layers of it, or of one with the same two or more atoms other than H, and steeply beyond the densest, which a small cell can make too sharp for a large ligand. Any other, and NH3, is raised by the layer's spreading pressure times its van der Waals footprint, and if it's volatile by at most its binding. Any attraction in DFT's layers is left out, unless single atoms gather into islands. A gas with a calculated vapour pressure counts as volatile above 1e-4 Pa, a sharp switch that can itself start or stop the growth. Only this cycle's own layers lend their curves, so another cycle on this face may crowd the same fragment differently. A molecule that may lie on top of the layer takes almost no room, so one that evaporates slowly can pile up past a layer. A metal complex's saddle is raised as its reactants are, and any other by the mean of its two sides. There are no hydrogen bonds between unlike species, so NH3 and H2O are hindered too much. In 5678 of our rev-vdW-DF2 calculations of a fragment or a saddle in a layer of another, made after this rule was chosen, the mean rise was 0.52 eV, and 0.80 eV by this rule, whose mean error was 0.50 eV (77% of the rises' mean size). 40% of those layers were of O, CO, Cl or F, and 75% on pure metals. A full layer can jam, since a step's products need their whole size in it, which can give a false lack of growth. Growth can be very sensitive to those sizes: making one residue 7% smaller cut one cycle's a hundredfold, and giving fragments that differ only in H their own sizes, in place of one, moved some onsets by over 200 K, in several functionals alike. The model also assumes that H crowds only H, that bare metal atoms crowd only each other, that a co-reactant's own O, N, halogen, Si, B, Al or Zn species crowd only each other (but for O beside a halide or oxide precursor), and that all the rest crowd each other. In DFT's layers those groups do crowd each other. The assumption stands in for a real layer's defects and for reactions on top of it, so the groups' amounts can add up to more than a real face holds. One further run has a single group. Where a layer was calculated in two cells, and its lone fragment binds more strongly in the wider one than in the narrower, that gain is left out, as is any smaller repulsion."}, "checks_against_measurements": ["This model missed our pass mark against published processes (70% of each outcome right, and temperatures within 50 K, better than guessing their median and 75% in order). So did an earlier version, whose cases guided its changes. It ran at its own doses, on flat faces, and is fitted to no case, but wasn't built blind to any. Growth counted, self-limited or not, at any temperature that the paper tried, unless one foreign solid stayed favoured. The figures are rev-vdW-DF2's. Its new cases are too few for a pass. Of 6 processes that grew the metal, it grew it in 3, but all of those are just old cases with one more dose. In 6 that grew an oxide or a nitride, it grew no metal, but nothing else either. For 7 precursors, its temperatures of decomposition were a mean 219 K from the published ones (42% of the absolute temperature; +162 K with its sign), or 120 K (23%; +40 K) if their carbon can become graphite, against 85 K for guessing their median. Many of the published ones are only upper bounds, and one is disputed. On the old cases, which are no test of the changes, it grew the metal in 19 of the 24 that did (RPBE in 4, and rev-vdW-DF2 in 2 if every adsorbate crowds every other), and wrongly in 3 of the 11 that didn't. It was off by 78 K (16%; +58 K) in 18 lowest reported temperatures of growth, against 47 K for guessing, and by 267 K (50%; +255 K) in 8 of decomposition, or 126 K (24%; +37 K) with graphite, against 86 K. Temperatures outside 50 to 650 °C count as those ends, and without graphite 9 of the 15 precursors didn't decompose below 650 °C. Most of the processes that grew the metal burn the ligands of Ru, Rh or Ir, and none confirms the model's growth from a chloride, or of a silicide or an aluminide.", "Against the tabulated enthalpies of 26 whole reactions of 12 precursors (halides, carbonyls and RuO₄), for each molecule of precursor, the mean absolute error was 1.57 eV (47% of the mean size) in rev-vdW-DF2, 1.59 (47%) in r²SCAN+rVV10, 1.94 (57%) in optB88-vdW and 1.76 (52%) in RPBE. Every one was too far uphill in every method, so the methods' spread doesn't show this error. VASP repeated three of them in all but RPBE, and was a further 0.05 to 0.36 eV uphill (2% to 13% of the error). In rev-vdW-DF2, 93 differences between them of over 0.3 eV (5.1 on average) were 15% off, and 95% had the right sign. So rev-vdW-DF2 missed our pass mark (0.5 eV and 15%). For 3 that burn two precursors' ligands, the mean absolute error was 5.53 eV (8.9% of the mean size) in rev-vdW-DF2, 4.46 (7.1%) in r²SCAN+rVV10, 5.67 (9.1%) in optB88-vdW and 4.88 (7.8%) in RPBE. So rev-vdW-DF2 missed our pass mark (the same).", "Against 15 barriers of small molecules on Ru, Rh, Ir and NiAl, derived from measurements (three are those of functionals that match molecular beams, one of them RPBE), the mean absolute error was 0.41 eV (46% of the mean size) in rev-vdW-DF2, 0.50 (55%) in r²SCAN+rVV10, 0.35 (39%) in optB88-vdW and 0.16 (18%) in RPBE. On average rev-vdW-DF2 put the 7 from the gas 0.56 eV (77%) too low, the 5 splittings on the surface 0.29 eV (31%) too low and the 3 recombinations 0.28 eV (22%) too high. In rev-vdW-DF2, 29 differences between them of over 0.2 eV (0.87 on average) were 58% off, and 86% had the right sign. So rev-vdW-DF2 missed our pass mark (0.2 eV and 25%, with differences under 50% off and 85% right in sign). RPBE met it. Trends between faces are barely tested. No measured case had a halogen, a precursor or a large ligand, or was on Mo or a silicide.", "Against 9 binding energies of H, O and small molecules on Ru, Rh and Ir, derived from measurements, the mean absolute error was 0.33 eV (29% of the mean size) in rev-vdW-DF2, 0.49 (43%) in r²SCAN+rVV10, 0.33 (29%) in optB88-vdW and 0.29 (25%) in RPBE. In rev-vdW-DF2, all of them were too strong. RPBE's error is mostly that of NH₃ and two alkanes, which it binds too weakly or not at all. In rev-vdW-DF2, 7 differences between them of over 0.2 eV (0.61 on average) were 25% off, and 100% had the right sign. So rev-vdW-DF2 missed our pass mark (0.2 eV and 25%, with differences under 50% off and 85% right in sign). Trends between faces are barely tested. No measured case had a halogen, a precursor or a large ligand, or was on Mo or a compound."], "this_network": {"fragments": 70, "steps": {"with a saddle": 109, "with no saddle on their lowest proposed path": 1, "with an estimated top": 1, "dropped, since a fragment of theirs falls apart by itself": 1, "left out for want of a value": 1}, "layers": 17, "left_out": ["MoCl5* + H* → MoCl4* + HCl*"]}, "how_steps_are_given": "Each functional's list is the reaction energy and the barrier (electronic, in eV), and log10 of the rate constant per second at 200, 300 and 400 °C. All are for the bare face, and count from reactants that lie apart, so crowding changes them. A rate is the constant times each reactant's coverage, and a landing's is for one site at its dose's pressure. The bonds and the prefactor are rev-vdW-DF2's, and the prefactor goes with the electronic barrier at 300 °C. The lists of fastest steps rank only scissions, chosen transfers and desorption, and not additions or most other reverse steps, which may be faster.", "cycle": {"simulation": "rev-vdW-DF2's at 325 °C", "outcome": "self-limited growth, off the film's composition, with solid C favoured; a dose converts or removes nearly all of the main solid within reach, so the amounts may depend on that assumed depth", "its last cycle's balance for each Mo atom, to two figures, without traces but with side reactions, which an endless supply of gas can make huge": "36 MoCl5(g) + 14 SiH3N(CH3)2(g) → MoSi2(s) + 34 MoCl4(g) + 7 SiCl4(g) + 13 CH3NCH2(g) + 4.8 SiCl2(g) + 0.33 C2H2(g) + 0.9 Cl2(g) + 0.69 HCN(g) + 29 H2(g)", "doubt": "For its gases to leave at 325 °C, the model's crowding has to weaken their binding: Cl2's by at least 1.9 eV. On a real face they may stay, or react in another way.", "route": "One closed route along that cycle's net flows, for one unit of MoSi2. Others run beside it, so its net reaction needn't be the balance.", "net": {"reaction": "MoCl5(g) + 13/4 SiH3N(CH3)2(g) → MoSi2(s) + 5/4 SiCl4(g) + 13/4 CH3NCH2(g) + 13/2 H2(g)", "electronic energy, and free energy at 200, 300 and 400 °C with each gas at 1 bar, in eV": {"rev-vdW-DF2": [-0.26, -4.67, -5.43, -6.2], "r²SCAN+rVV10": [0.1, -4.32, -5.08, -5.85], "optB88-vdW": [0.36, -4.05, -4.81, -5.58], "RPBE": [-0.49, -4.9, -5.66, -6.43]}, "agreement": "The functionals agree on the sign at 300 °C, where they differ by up to 0.85 eV, or 16% of its mean size.", "by_other_methods": {"about": "Enthalpy at 298 K, partly from measurement. The gases and the solid's free atoms are in each method, in Gaussians, with rev-vdW-DF2's vibrations. The atoms condense by their elements' measured enthalpies of sublimation (CRC Handbook, 2000), and a compound forms from its elements in rev-vdW-DF2. It has no spin–orbit coupling, whose lowering of a heavy atom would put deposition further downhill. No rate or simulation uses it. Against the tabulated enthalpies of 12 reductions of gaseous halides and oxides by H₂, the mean absolute error was 0.46 eV (20% of the mean size) in ωB97M-V, 0.55 (23%) in ωB97M(2) and 0.35 (15%) in CCSD(T). So ωB97M-V missed our pass mark (0.5 eV and 15%). On the 26 reactions by which the slabs' methods were checked, the mean absolute error was 0.72 eV (21% of the mean size) in ωB97M-V, 0.85 (25%) in ωB97M(2) and 0.32 (9.4%) in CCSD(T). On the 3 that burn ligands, the mean absolute error was 1.68 eV (2.7% of the mean size) in ωB97M-V, 1.68 (2.7%) in ωB97M(2) and 0.32 (2.1%) in CCSD(T) (on the 1 that gave a value). No scored case had Rh or Ir.", "enthalpy_at_25_°C_eV": {"CCSD(T)": -2.48, "ωB97M-V": -2.22, "ωB97M(2)": -1.77}}}, "doses": [{"dose": "MoCl5", "sum": "MoCl5(g) + 5/4 Si* → Mo(s) + 5/4 SiCl4(g)", "steps": [{"step": "MoCl5(g) → MoCl5*", "rev-vdW-DF2": [-3.71, 0.0, 3.7, 3.6, 3.6], "r²SCAN+rVV10": [-3.9, 0.0, 3.7, 3.6, 3.6], "optB88-vdW": [-3.64, 0.0, 3.7, 3.6, 3.6], "RPBE": [-2.01, 0.0, 3.7, 3.6, 3.6]}, {"step": "MoCl5* → MoCl4* + Cl*", "rev-vdW-DF2": [-0.43, 0.19, 10.9, 11.2, 11.5], "r²SCAN+rVV10": [-0.22, 0.35, 9.1, 9.7, 10.2], "optB88-vdW": [-0.45, 0.14, 11.3, 11.6, 11.8], "RPBE": [-0.31, 0.27, 10.0, 10.5, 10.8], "bonds_at_the_saddle": "Mo–Cl 3.37 Å", "log10_prefactor": 12.8}, {"step": "MoCl4* → MoCl3* + Cl*, with no saddle by assumption", "note": "Many starts of MoCl4* fell apart as they relaxed on the learned potential PET-MAD, so the simulation lets it split and rejoin with no saddle, beside any path that has one. DFT didn't test that.", "reaction_energy_eV": {"rev-vdW-DF2": -0.46, "r²SCAN+rVV10": -0.47, "optB88-vdW": -0.4, "RPBE": -0.43}}, {"step": "MoCl3* → MoCl2* + Cl*", "note": "Its lowest proposed path had no saddle. Any further barrier is the height of a pose on that path over the lowest one.", "rev-vdW-DF2": [0.0, 0.2, 11.2, 11.7, 12.0], "r²SCAN+rVV10": [-0.02, 0.22, 11.0, 11.5, 11.9], "optB88-vdW": [0.01, 0.2, 11.2, 11.7, 12.0], "RPBE": [-0.05, 0.2, 11.2, 11.6, 12.0], "log10_prefactor": 13.4}, {"step": "MoCl2* → MoCl* + Cl*", "rev-vdW-DF2": [0.21, 0.35, 9.5, 10.2, 10.6], "r²SCAN+rVV10": [0.24, 0.43, 8.7, 9.4, 10.0], "optB88-vdW": [0.21, 0.33, 9.7, 10.3, 10.8], "RPBE": [-0.05, 0.15, 11.7, 11.9, 12.1], "bonds_at_the_saddle": "Mo–Cl 4.00 Å", "log10_prefactor": 13.2}, {"step": "MoCl* → Mo* + Cl*", "rev-vdW-DF2": [0.91, 0.98, 1.8, 3.6, 4.9], "r²SCAN+rVV10": [1.0, 1.1, 0.5, 2.6, 4.0], "optB88-vdW": [0.93, 0.98, 1.8, 3.6, 4.9], "RPBE": [1.07, 1.15, 0.0, 2.1, 3.6], "bonds_at_the_saddle": "Mo–Cl 4.04 Å", "log10_prefactor": 12.3}, {"step": "Cl* + Si* → SiCl*", "times": "5/4", "rev-vdW-DF2": [0.14, 0.37, 8.5, 9.2, 9.6], "r²SCAN+rVV10": [0.07, 0.43, 7.8, 8.7, 9.2], "optB88-vdW": [0.07, 0.35, 8.7, 9.4, 9.8], "RPBE": [-0.12, 0.26, 9.6, 10.1, 10.5], "bonds_at_the_saddle": "Si–Cl 2.30 Å", "log10_prefactor": 12.5}, {"step": "SiCl* + Cl* → SiCl2*", "times": "5/4", "rev-vdW-DF2": [-0.01, 0.41, 8.0, 8.8, 9.3], "r²SCAN+rVV10": [0.02, 0.48, 7.3, 8.2, 8.8], "optB88-vdW": [-0.05, 0.39, 8.2, 9.0, 9.5], "RPBE": [0.03, 0.33, 8.8, 9.5, 9.9], "bonds_at_the_saddle": "Cl–Si 2.25 Å", "log10_prefactor": 12.4}, {"step": "SiCl2* + Cl* → SiCl3*", "times": "5/4", "rev-vdW-DF2": [-0.09, 0.25, 10.3, 10.8, 11.1], "r²SCAN+rVV10": [-0.09, 0.33, 9.4, 10.0, 10.5], "optB88-vdW": [-0.14, 0.22, 10.6, 11.0, 11.3], "RPBE": [-0.15, 0.29, 9.8, 10.4, 10.8], "bonds_at_the_saddle": "Si–Cl 3.01 Å", "log10_prefactor": 12.9}, {"step": "SiCl3* + Cl* → SiCl4*", "times": "5/4", "note": "Its top is the highest of several saddles.", "rev-vdW-DF2": [1.21, 1.47, -3.3, -0.5, 1.4], "r²SCAN+rVV10": [1.04, 1.39, -2.5, 0.1, 2.0], "optB88-vdW": [1.14, 1.47, -3.3, -0.5, 1.4], "RPBE": [0.78, 1.41, -2.6, 0.0, 1.9], "bonds_at_the_saddle": "Si–Cl 2.14 Å", "log10_prefactor": 12.4}, {"step": "SiCl4* → SiCl4(g)", "times": "5/4", "rev-vdW-DF2": [0.43, 0.43, 11.7, 12.3, 12.7], "r²SCAN+rVV10": [0.47, 0.47, 11.3, 11.9, 12.4], "optB88-vdW": [0.54, 0.54, 10.6, 11.3, 11.9], "RPBE": [-0.3, 0.0, 13.0, 13.1, 13.1], "log10_prefactor": 16.1}, {"step": "Mo* → Mo(s)", "reaction_energy_eV": {"rev-vdW-DF2": -1.19, "r²SCAN+rVV10": -1.27, "optB88-vdW": -1.19, "RPBE": -1.09}}]}, {"dose": "SiH3N(CH3)2", "sum": "Mo(s) + 13/4 SiH3N(CH3)2(g) → MoSi2(s) + 13/4 CH3NCH2(g) + 13/2 H2(g) + 5/4 Si*", "steps": [{"step": "SiH3N(CH3)2(g) → SiH3N(CH3)2*", "times": "13/4", "rev-vdW-DF2": [-2.26, 0.0, 5.0, 4.9, 4.9], "r²SCAN+rVV10": [-2.46, 0.0, 5.0, 4.9, 4.9], "optB88-vdW": [-2.1, 0.0, 5.0, 4.9, 4.9], "RPBE": [-1.1, 0.0, 5.0, 4.9, 4.9]}, {"step": "SiH3N(CH3)2* → SiH2N(CH3)2* + H*", "times": "13/4", "rev-vdW-DF2": [0.24, 0.24, 10.7, 11.2, 11.5], "r²SCAN+rVV10": [0.29, 0.29, 10.2, 10.8, 11.2], "optB88-vdW": [0.26, 0.26, 10.5, 11.0, 11.4], "RPBE": [0.28, 0.28, 10.3, 10.9, 11.3], "bonds_at_the_saddle": "Si–H 2.33 Å", "log10_prefactor": 13.3}, {"step": "SiH2N(CH3)2* → SiHN(CH3)2* + H*", "times": "13/4", "rev-vdW-DF2": [0.35, 0.35, 9.4, 10.1, 10.6], "r²SCAN+rVV10": [0.38, 0.38, 9.0, 9.8, 10.3], "optB88-vdW": [0.36, 0.36, 9.2, 10.0, 10.5], "RPBE": [0.46, 0.46, 8.2, 9.1, 9.7], "bonds_at_the_saddle": "Si–H 2.53 Å", "log10_prefactor": 13.1}, {"step": "SiHN(CH3)2* → SiN(CH3)2* + H*", "times": "13/4", "rev-vdW-DF2": [0.27, 0.28, 10.6, 11.1, 11.5], "r²SCAN+rVV10": [0.28, 0.28, 10.5, 11.0, 11.4], "optB88-vdW": [0.44, 0.44, 8.8, 9.6, 10.2], "RPBE": [0.31, 0.31, 10.1, 10.8, 11.2], "bonds_at_the_saddle": "Si–H 2.46 Å", "log10_prefactor": 13.6}, {"step": "SiN(CH3)2* → N(CH3)2* + Si*", "times": "13/4", "rev-vdW-DF2": [-0.09, 0.21, 11.5, 11.9, 12.1], "r²SCAN+rVV10": [-0.09, 0.24, 11.2, 11.6, 11.9], "optB88-vdW": [-0.08, 0.2, 11.6, 12.0, 12.2], "RPBE": [-0.01, 0.14, 12.3, 12.5, 12.7], "bonds_at_the_saddle": "N–Si 2.77 Å", "log10_prefactor": 13.8}, {"step": "N(CH3)2* → CH3NCH2* + H*", "times": "13/4", "rev-vdW-DF2": [0.37, 0.94, 4.1, 5.6, 6.6], "r²SCAN+rVV10": [0.41, 1.01, 3.3, 5.0, 6.1], "optB88-vdW": [0.44, 1.02, 3.2, 4.9, 6.1], "RPBE": [0.55, 1.06, 2.8, 4.6, 5.8], "bonds_at_the_saddle": "C–H 1.56 Å", "log10_prefactor": 13.9}, {"step": "CH3NCH2* → CH3NCH2(g)", "times": "13/4", "rev-vdW-DF2": [1.68, 1.68, 1.1, 4.0, 6.1], "r²SCAN+rVV10": [1.74, 1.74, 0.4, 3.5, 5.6], "optB88-vdW": [1.66, 1.66, 1.2, 4.1, 6.2], "RPBE": [0.68, 0.68, 11.7, 12.8, 13.1], "log10_prefactor": 18.8}, {"step": "3 Mo(s) + Si* → Mo3Si(s)", "times": "1/3", "reaction_energy_eV": {"rev-vdW-DF2": -0.87, "r²SCAN+rVV10": -1.03, "optB88-vdW": -0.8, "RPBE": -0.95}}, {"step": "5/4 Mo3Si(s) + Si* → 3/4 Mo5Si3(s)", "times": "4/15", "reaction_energy_eV": {"rev-vdW-DF2": -0.36, "r²SCAN+rVV10": -0.43, "optB88-vdW": -0.37, "RPBE": -0.46}}, {"step": "1/7 Mo5Si3(s) + Si* → 5/7 MoSi2(s)", "times": "7/5", "reaction_energy_eV": {"rev-vdW-DF2": -0.2, "r²SCAN+rVV10": -0.25, "optB88-vdW": -0.17, "RPBE": -0.26}}, {"step": "2 H* → H2*", "times": "13/2", "rev-vdW-DF2": [-0.2, 0.04, 13.0, 13.1, 13.1], "r²SCAN+rVV10": [-0.16, 0.1, 13.0, 13.1, 13.1], "optB88-vdW": [-0.27, 0.0, 13.0, 13.1, 13.1], "RPBE": [-0.3, 0.0, 13.0, 13.1, 13.1], "bonds_at_the_saddle": "H–H 1.39 Å", "log10_prefactor": 13.4}, {"step": "H2* → H2(g)", "times": "13/2", "rev-vdW-DF2": [0.38, 0.38, 11.6, 12.2, 12.5], "r²SCAN+rVV10": [0.45, 0.45, 10.9, 11.5, 12.0], "optB88-vdW": [0.32, 0.32, 12.2, 12.6, 12.9], "RPBE": [0.16, 0.16, 13.0, 13.1, 13.1], "log10_prefactor": 15.5}]}]}, "competing_reactions": {"fastest_steps_of_each_reactant_and_ligand": {"MoCl5*": [{"step": "MoCl5* → MoCl4* + Cl*", "values": "as above"}, {"step": "MoCl5* + Si* → MoCl4* + SiCl*", "rev-vdW-DF2": [-0.29, 0.68, 5.8, 7.0, 7.9], "r²SCAN+rVV10": [-0.14, 0.79, 4.5, 6.0, 7.0], "optB88-vdW": [-0.38, 0.66, 6.0, 7.2, 8.1], "RPBE": [-0.43, 0.66, 5.9, 7.2, 8.0], "bonds_at_the_saddle": "Mo–Cl 3.26 Å, Cl–Si 2.29 Å", "log10_prefactor": 13.0}, {"step": "MoCl5* + SiH3* → MoCl4* + SiH3Cl*", "rev-vdW-DF2": [-0.51, 0.88, 2.7, 4.5, 5.7], "r²SCAN+rVV10": [-0.3, 1.22, -0.9, 1.5, 3.1], "optB88-vdW": [-0.58, 0.82, 3.3, 5.0, 6.1], "RPBE": [-0.54, 1.21, -0.7, 1.6, 3.2], "bonds_at_the_saddle": "Mo–Cl 3.16 Å, Cl–Si 2.60 Å", "log10_prefactor": 12.2}, {"step": "MoCl5* → MoCl5(g)", "rev-vdW-DF2": [3.71, 3.71, -20.2, -13.5, -8.8], "r²SCAN+rVV10": [3.9, 3.9, -22.2, -15.1, -10.2], "optB88-vdW": [3.64, 3.64, -19.4, -12.8, -8.3], "RPBE": [2.01, 2.01, -2.1, 1.5, 3.9], "log10_prefactor": 19.2}], "SiH3N(CH3)2*": [{"step": "SiH3N(CH3)2* → SiH2N(CH3)2* + H*", "values": "as above"}, {"step": "SiH3N(CH3)2* → N(CH3)2* + SiH3*", "rev-vdW-DF2": [0.44, 1.54, -1.8, 1.0, 2.9], "r²SCAN+rVV10": [0.49, 1.66, -3.1, -0.1, 2.0], "optB88-vdW": [0.46, 1.52, -1.7, 1.1, 3.0], "RPBE": [0.46, 1.6, -2.4, 0.4, 2.5], "bonds_at_the_saddle": "N–Si 3.22 Å", "log10_prefactor": 14.5}, {"step": "SiH3N(CH3)2* → SiH3N(CH3)2(g)", "rev-vdW-DF2": [2.26, 2.26, -4.4, -0.3, 2.5], "r²SCAN+rVV10": [2.46, 2.46, -6.5, -2.0, 1.1], "optB88-vdW": [2.1, 2.1, -2.6, 1.1, 3.8], "RPBE": [1.1, 1.1, 7.9, 9.9, 11.2], "log10_prefactor": 19.6}]}, "the_precursor_alone": {"about": "One dose and purge of the precursor on the clean face at 400 °C, in rev-vdW-DF2's simulation.", "gases_given_off_less_taken_up_per_nm2": {"MoCl4(g)": 380, "MoCl5(g)": -370, "Cl2(g)": 160, "SiCl4(g)": 3.8, "Cl(g)": 0.0071}, "left_on_each_nm2": {"Cl*": 5.5, "MoCl3*": 0.61, "MoCl2*": 0.17}, "doubt": "For its gases to leave at 400 °C, the model's crowding has to weaken their binding: Cl2's by at least 1.6 eV. On a real face they may stay, or react in another way.", "one_of_its_routes": "MoCl5(g) → MoCl4(g) + 1/2 Cl2(g)", "steps": [{"step": "MoCl5(g) → MoCl5*", "values": "as above"}, {"step": "MoCl5* → MoCl4* + Cl*", "values": "as above"}, {"step": "MoCl4* → MoCl4(g)", "rev-vdW-DF2": [3.28, 3.28, -15.5, -9.6, -5.4], "r²SCAN+rVV10": [2.98, 2.98, -12.2, -6.9, -3.2], "optB88-vdW": [3.21, 3.21, -14.7, -9.0, -4.9], "RPBE": [1.45, 1.45, 4.1, 6.5, 8.3], "log10_prefactor": 19.3}, {"step": "2 Cl* → Cl2(g)", "times": "1/2", "note": "No minimum was found for Cl2*, whose pieces stand for it.", "rev-vdW-DF2": [3.86, 3.86, -25.1, -18.1, -13.2], "r²SCAN+rVV10": [4.08, 4.08, -27.5, -20.1, -14.9], "optB88-vdW": [3.89, 3.89, -25.5, -18.4, -13.5], "RPBE": [3.16, 3.16, -17.6, -11.9, -7.9], "log10_prefactor": 15.8}]}, "by_thermodynamics": {"about": "Each reactant's most favourable overall reaction by itself or with the film, whatever its rate, among the calculated solids and this network's gases, by rev-vdW-DF2's free energy at 300 °C.", "MoCl5": {"reaction": "3/10 Mo3Si(s) + MoCl5(g) → 19/10 MoCl2(s) + 3/10 SiCl4(g)", "electronic energy, and free energy at 200, 300 and 400 °C with each gas at 1 bar, in eV": {"rev-vdW-DF2": [-2.72, -1.8, -1.62, -1.44], "r²SCAN+rVV10": [-2.94, -2.02, -1.84, -1.66], "optB88-vdW": [-2.92, -2.0, -1.82, -1.64], "RPBE": [-1.66, -0.74, -0.56, -0.38]}, "agreement": "The functionals agree on the sign at 300 °C, where they differ by up to 1.28 eV, or 88% of its mean size."}, "SiH3N(CH3)2": {"reaction": "53/16 Mo3Si(s) + SiH3N(CH3)2(g) → 19/16 Mo5Si3(s) + 1/4 Si3N4(s) + 2 Mo2C(s) + 9/2 H2(g)", "electronic energy, and free energy at 200, 300 and 400 °C with each gas at 1 bar, in eV": {"rev-vdW-DF2": [-1.66, -4.09, -4.44, -4.81], "r²SCAN+rVV10": [-1.33, -3.76, -4.12, -4.48], "optB88-vdW": [-1.66, -4.09, -4.44, -4.81], "RPBE": [-0.62, -3.06, -3.41, -3.78]}, "agreement": "The functionals agree on the sign at 300 °C, where they differ by up to 1.03 eV, or 25% of its mean size."}}, "decomposition_in_the_gas": {"method": "Single points in Gaussian bases in our DFT code, on PBE0-D3(BJ) structures, for the single steps that a search with the learned potential OrbMol-v2 found likeliest. Saddles have transition-state theory's rates, and bonds that break without one a ceiling, from rejoining at every collision. The rates are for 10 Pa of the vapour in 100 Pa of N2, and are forward ones alone, so less is lost where the products rejoin. Surfaces, chains and routes of several steps aren't counted, and can be far faster. Against 5 measured rates of silanes' and aluminium alkyls' eliminations at high pressure, the rates were off by a mean factor of 18.1 in ωB97M-V, 19.8 in PBE0-D3(BJ) and 86.0 in r²SCAN-D4. As free-energy barriers, in ωB97M-V, 8 differences between them of over 0.2 eV (0.68 on average) were 29% off, and 100% had the right sign. So ωB97M-V missed our pass mark (tenfold, with differences under 50% off and 85% right in sign). No transition metal's rate was checked, nor the slowing at low pressure. These rates aren't in the simulation.", "MoCl5": {"fastest_at_400_°C": "MoCl5 → MoCl4 + Cl", "log10 of a ceiling on the calculated channels' forward rate per second at 200, 300 and 400 °C": {"ωB97M-V": [-2.2, 0.4, 2.0], "PBE0-D3(BJ)": [-3.7, -0.8, 1.1], "r²SCAN-D4": [-5.9, -2.4, -0.1], "ωB97M(2)": [-4.0, -1.0, 0.9], "CCSD(T)": [-3.0, -0.3, 1.5]}}, "SiH3N(CH3)2": {"fastest_at_400_°C": "SiH3N(CH3)2 → SiHN(CH3)2 + H2", "log10 of the calculated channels' forward rate per second at 200, 300 and 400 °C": {"ωB97M-V": [-14.8, -9.8, -6.3], "PBE0-D3(BJ)": [-13.4, -8.7, -5.3], "r²SCAN-D4": [-12.9, -8.3, -4.9], "ωB97M(2)": [-15.8, -10.6, -7.0], "CCSD(T)": [-15.0, -10.0, -6.5]}}}}, "simulated_growth": {"about": "Simulated every 25 °C. Growth is the metal's atoms a nm² in the last cycle, and counts from 0.15. It's unlimited, as in chemical vapour deposition, if it's over 30 or if a dose of the precursor by itself still deposits over a quarter as much after 200 to 1,900 s of it, on the shared steps, which lack any traps or routes that this cycle's add. That deposit may then still be changing, by tenfold or more. What one reactant deposits otherwise is named at about that share, and etching is a net loss of the metal. Such rates assume an endless supply of gas. Self-limited growth needn't be saturated, since the cycle may clear the residues that stop a reactant by itself. A window is where growth is self-limited, the metal's share of the deposit is within 9 at.% of the film's, the precursor doesn't go on depositing with its residues, and no foreign solid is named. One is named only if it's favoured at the end of every dose (in unlimited growth, of the precursor's), among the elements and the incomplete set of compounds, nearly all binary, that were calculated. The face also has to hold over one atom a nm² of each of its foreign elements, even if only in whole ligands, so a solid may be favoured within a window too. Of several, the one that gains most for each of its atoms is named, though another may be more stable. Where the cycles swing, and no solid passes that test in all of them, one that passes it in over half of them is named. All four functionals put every checked deposition from a halide, a carbonyl or RuO4 too far uphill, by about half of its enthalpy's mean size, so a lack of growth, or etching, may be false even where they agree.", "doubt": "MoCl4 leaves as fast as its vapour pressure in the model allows at 75 °C in optB88-vdW. That rate is an upper bound, and the pressure can be several powers of ten off, so any etching, onset or end of growth there is unsure. Up to 400 °C the film is etched as MoCl4 in only some functionals (150 to 400 °C in RPBE), so that may be their error. In rev-vdW-DF2 at 50 to 400 °C a dose converts or removes nearly all of the main solid in the one layer within reach, so with a deeper reach it might go on.", "rev-vdW-DF2": {"outcomes": {"50 to 200 °C": "no growth of Mo3Si, with solid C favoured; a dose converts or removes nearly all of the main solid within reach, so the amounts may depend on that assumed depth", "225 to 475 °C": "self-limited growth, off the film's composition, with solid C favoured; a dose converts or removes nearly all of the main solid within reach, so the amounts may depend on that assumed depth", "500 to 650 °C": "etching, with solid C favoured; a dose converts or removes nearly all of the main solid within reach, so the amounts may depend on that assumed depth"}, "°C": [100, 150, 200, 250, 300, 350, 400], "Mo in a cycle": [0, 0, 0.063, 0.53, 1.6, 2.8, 4.3], "Si in a cycle": [0, 0, 0.13, 1.1, 3.2, 5.6, 8.5], "Mo from the precursor alone": [0, 0, 0, -0.027, -1.3, "etches all within reach", "etches all within reach"], "still_changing_in_the_last_cycle": "475 °C", "at_200_°C_where_the_cycles_give_no_growth": {"left_on_each_nm2": {"Si*": 16, "C2*": 6.8, "N*": 0.075}, "most_limiting_step": "MoCl* → Mo* + Cl*, in the dose and purge of MoCl5. Its barrier on the bare face is 0.98 eV. Made ten times faster both ways, it raises the growth a few cycles later from 0.063 to 0.24, the most of 33 tried that pile up no residue. Over the last 20 of 200 more cycles the mean growth is 0.24 with that haste, and 0.063 without. It makes a bare adatom, which real growth may not need."}}, "r²SCAN+rVV10": {"outcomes": {"50 to 300 °C": "no growth of Mo3Si, with solid C favoured; a dose converts or removes nearly all of the main solid within reach, so the amounts may depend on that assumed depth", "325 to 550 °C": "self-limited growth, off the film's composition, with solid C favoured; a dose converts or removes nearly all of the main solid within reach, so the amounts may depend on that assumed depth", "575 to 650 °C": "etching, with solid C favoured; a dose converts or removes nearly all of the main solid within reach, so the amounts may depend on that assumed depth"}, "°C": [100, 150, 200, 250, 300, 350, 400], "Mo in a cycle": [0, 0, 0, 0, 0.055, 0.4, 1.7], "Si in a cycle": [0, 0, 0, 0, 0.11, 0.81, 3.4], "Mo from the precursor alone": [0, 0, 0, 0, -0.0081, -1.2, "etches all within reach"], "where_the_layer_swings_from_cycle_to_cycle_so_that_the_last_ones'_mean_is_given": "575 °C", "at_300_°C_where_the_cycles_give_no_growth": {"left_on_each_nm2": {"Si*": 16, "C2*": 7.2, "N*": 0.086}, "most_limiting_step": "MoCl* → Mo* + Cl*, in the dose and purge of MoCl5. Its barrier on the bare face is 1.10 eV. Made ten times faster both ways, it raises the growth a few cycles later from 0.055 to 0.29, the most of 33 tried that pile up no residue. Over the last 20 of 200 more cycles the mean growth is 0.29 with that haste, and 0.055 without. It makes a bare adatom, which real growth may not need."}}, "optB88-vdW": {"outcomes": {"50 °C": "no growth of Mo3Si, with solid C favoured", "75 °C": "self-limited growth, off the film's composition, with solid C favoured", "100 to 200 °C": "no growth of Mo3Si, with solid C favoured; a dose converts or removes nearly all of the main solid within reach, so the amounts may depend on that assumed depth", "225 to 450 °C": "self-limited growth, off the film's composition, with solid C favoured; a dose converts or removes nearly all of the main solid within reach, so the amounts may depend on that assumed depth", "475 to 650 °C": "etching, with solid C favoured; a dose converts or removes nearly all of the main solid within reach, so the amounts may depend on that assumed depth"}, "°C": [100, 150, 200, 250, 300, 350, 400], "Mo in a cycle": [0.019, 0, 0.069, 0.51, 1.5, 2.9, 4.9], "Si in a cycle": [0.038, 0.008, 0.14, 1.0, 3.0, 5.8, 9.9], "Mo from the precursor alone": [0, 0, 0, -0.055, -1.3, "etches all within reach", "etches all within reach"], "where_the_layer_swings_from_cycle_to_cycle_so_that_the_last_ones'_mean_is_given": "150 to 200 and 475 °C", "at_50_°C_where_the_cycles_give_no_growth": {"left_on_each_nm2": {"MoCl*": 4.9, "SiClN(CH3)2*": 2.7, "SiCl2N(CH3)2*": 0.27, "MoCl2*": 0.19}, "most_limiting_step": "MoCl* → Mo* + Cl*, in the dose and purge of SiH3N(CH3)2. Its barrier on the bare face is 0.98 eV. Made ten times faster both ways, it raises the growth a few cycles later from 0.093 to 0.33, the most of 15 tried that pile up no residue. Over the last 20 of 200 more cycles the mean growth is 0.33 with that haste, and 0.093 without. It makes a bare adatom, which real growth may not need."}}, "RPBE": {"outcomes": {"50 °C": "no growth of Mo3Si, with solid C favoured; a dose converts or removes nearly all of the main solid within reach, so the amounts may depend on that assumed depth", "75 to 125 °C": "no growth of Mo3Si; a dose converts or removes nearly all of the main solid within reach, so the amounts may depend on that assumed depth", "150 to 650 °C": "etching; a dose converts or removes nearly all of the main solid within reach, so the amounts may depend on that assumed depth"}, "°C": [100, 150, 200, 250, 300, 350, 400], "Mo in a cycle": [0, -0.45, -1.1, -11, -11, -11, -11], "Si in a cycle": [-0.0053, -0.059, -0.14, -3.8, -3.8, -3.8, -3.8], "Mo from the precursor alone": [0, 0, "etches all within reach", "etches all within reach", "etches all within reach", "etches all within reach", "etches all within reach"], "still_changing_in_the_last_cycle": "100 °C", "where_the_layer_swings_from_cycle_to_cycle_so_that_the_last_ones'_mean_is_given": "125 to 225 °C", "at_125_°C_where_the_cycles_give_no_growth": {"left_on_each_nm2": {"Si*": 6.8}}}, "rev-vdW-DF2, if every adsorbate crowds every other": {"50 to 200 °C": "no growth of Mo3Si, with solid MoCl2 favoured", "225 °C": "no growth of Mo3Si; a dose converts or removes nearly all of the main solid within reach, so the amounts may depend on that assumed depth", "250 to 375 °C": "self-limited growth, off the film's composition; a dose converts or removes nearly all of the main solid within reach, so the amounts may depend on that assumed depth", "400 to 650 °C": "etching; a dose converts or removes nearly all of the main solid within reach, so the amounts may depend on that assumed depth"}, "rev-vdW-DF2, if a metal atom can join or leave the film with one halogen, as at a kink": {"50 to 125 °C": "self-limited growth, off the film's composition, with solid C favoured; a dose converts or removes nearly all of the main solid within reach, so the amounts may depend on that assumed depth", "150 to 650 °C": "etching, with solid C favoured; a dose converts or removes nearly all of the main solid within reach, so the amounts may depend on that assumed depth"}}, "one_simulated_cycle": {"about": "Cycle 8 of rev-vdW-DF2's simulation at 325 °C, on each nm². Only the largest amounts are given.", "doses": [{"dose": "MoCl5", "gases_given_off_less_taken_up": {"MoCl5(g)": -79, "MoCl4(g)": 77, "SiCl4(g)": 16, "SiCl2(g)": 10, "Cl2(g)": 2.0}, "left_after_its_purge": {"C2*": 6.9, "Cl*": 0.51}, "change_in_solids": {"Mo(s)": 7.2, "MoSi2(s)": -5.0}}, {"dose": "SiH3N(CH3)2", "gases_given_off_less_taken_up": {"H2(g)": 64, "SiH3N(CH3)2(g)": -31, "CH3NCH2(g)": 29, "HCN(g)": 1.5, "C2H2(g)": 0.74, "SiCl2(g)": 0.25, "C2H4(g)": 0.026}, "left_after_its_purge": {"Si*": 16, "C2*": 6.8}, "change_in_solids": {"MoSi2(s)": 7.2, "Mo(s)": -7.2}}]}, "simulated_window_up_to_400_°C": {"rev-vdW-DF2": "none", "r²SCAN+rVV10": "none", "optB88-vdW": "none", "RPBE": "none", "agreement": "No functional has one.", "rev-vdW-DF2, if every adsorbate crowds every other": "none", "rev-vdW-DF2, if the steps whose tops weren't found have no barrier": "none", "rev-vdW-DF2, if a metal atom can join or leave the film with one halogen, as at a kink": "none", "self-limited growth, without the window's other conditions": {"rev-vdW-DF2": "225 to 400 °C", "r²SCAN+rVV10": "325 to 400 °C", "optB88-vdW": "75 and 225 to 400 °C", "RPBE": "none"}}}